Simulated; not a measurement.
{"formula": "K2Sn2S5", "space_group": "C2/c", "property": "effective masses", "method": {"name": "r²SCAN+rVV10 without spin–orbit coupling or phonons, as the bare bands' conductivity masses, averaged over each edge's carriers at 300 K", "program": "The DFT code and BoltzTraP2 26.3.1", "known_error": "In our tests against HSE06 with spin–orbit coupling, r²SCAN's mean masses were 8% off for the electrons of 12 semiconductors and 13% off for the holes of nine, which were mostly too light."}, "notes": ["A carrier's mass is the harmonic mean over directions.", "The distance to the next band is the least at one k-point, among the states within 0.1 eV of the edge.", "Coordinates of k are in the reciprocal axes of the conventional cell.", "The remaining notes are on the crystal's structure and ground state.", "The gap in r²SCAN+rVV10 is typically 20 to 30% too narrow, by our tests."], "values": {"electron_mass_mₑ": 0.56, "electron_masses_by_direction_mₑ": {"along c": 0.28, "normal to the bc plane": 0.96, "along b": 1.4}, "electron_density_of_states_mass_mₑ": 1.0, "effective_density_of_conduction_states_at_300_K_per_cm3": 2.5e+19, "conduction_bottom_at": "Γ", "distance_to_the_next_conduction_band_eV": 0.0, "hole_mass_mₑ": 1.4, "hole_masses_by_direction_mₑ": {"at 11° from c": 0.6, "at 11° from the normal to the bc plane": 3.7, "along b": 5.5}, "hole_density_of_states_mass_mₑ": 2.2, "effective_density_of_valence_states_at_300_K_per_cm3": 8.1e+19, "valence_top_at": "zone-boundary point k = (1, 0, 0)", "distance_to_the_next_valence_band_eV": 0.13}, "structure": {"cell": {"a": 11.04, "b": 7.705, "c": 11.628, "beta": 108.19}, "sites": [["K", "8f", 0.2219, 0.1653, 0.3177], ["Sn", "8f", 0.0934, 0.3419, 0.9416], ["S", "4e", 0, 0.8236, 0.25], ["S", "8f", 0.02, 0.3677, 0.1191], ["S", "8f", 0.1965, 0.0476, 0.0396]], "relaxed_in": "r²SCAN+rVV10", "starting_structure": "a calculated one from the Materials Project"}, "ground_state": {"method": "r²SCAN+rVV10", "program": "dft", "energy_above_hull_meV_per_atom": 0, "magnetic_order": "none"}, "run_times": {"this_property": ["r²SCAN+rVV10 single point with band energies, 6 runs (18 atoms, 24 k-points): from 14 s (bands at 39 k-points) to 37 s (bands at 320 k-points) on 16 vCPUs, summing to 2.7 min.", "BoltzTraP2, band interpolation and Boltzmann transport (18 atoms, 6 bands, 788 irreducible k-points): 16 s on 4 vCPUs (Intel Xeon).", "Together these used 45 vCPU-minutes."]}}